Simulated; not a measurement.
{"formula": "Cu2MnSbO4", "space_group": "P-3m1", "property": "Bader charges", "method": {"name": "r²SCAN+U (U = 1.7 eV on Mn), with Bader's analysis of the density", "program": "our DFT code", "known_error": "In our tests on over 100 crystals, our DFT code's and VASP's mean charges of an element differed by 0.01 e in the median, and by about 0.3 e at most, in perchlorates, where our DFT code's match a calculation with all the electrons."}, "notes": ["Sites are numbered by element in the order of the structure's list, and are given only where an element's atoms differ by 0.05 e or more.", "A Bader charge is not an oxidation state: in a salt it's usually smaller, and in an alloy it also counts how the atoms share the space.", "Our own script averages the atoms' charges, and gives any maximum of the density on a bond between two like atoms of a non-metal or metalloid to those atoms.", "Electrons between the atoms, as in an electride, count as an atom's unless the density has a maximum there.", "The values leave out spin–orbit coupling.", "The remaining notes are on the crystal's structure and ground state.", "r²SCAN+U can choose the wrong magnetic order, or give one to a crystal that really has none."], "caution": "The crystal's structure or ground state is in some doubt; see the notes after the results.", "values": {"mean_charges_e": {"Cu": 0.61, "Mn": 1.73, "Sb": 1.94, "O": -1.22}, "charges_of_unlike_sites_e": {"O1": -1.19, "O2": -1.26}, "mean_basin_volumes_Å3": {"Cu": 17.3, "Mn": 9.4, "Sb": 14.9, "O": 13.0}}, "structure": {"cell": {"a": 3.323, "c": 11.58}, "sites": [["Cu", "2d", "1/3", "2/3", 0.2339], ["Mn", "1a", 0, 0, 0], ["Sb", "1b", 0, 0, 0.5], ["O", "2d", "1/3", "2/3", 0.0796], ["O", "2d", "1/3", "2/3", 0.392]], "relaxed_in": "r²SCAN+U (U = 1.7 eV on Mn)", "starting_structure": "a calculated one from the Alexandria database"}, "ground_state": {"method": "r²SCAN+U", "program": "our DFT code", "energy_above_hull_meV_per_atom": 335, "magnetic_order": "ferromagnetic", "kind_of_order_is_decided_in_this_method": false}, "notes_on_the_results": {"notes": ["The remaining notes are on the crystal's structure and ground state.", "The magnetic order is undecided, since the lowest states are too close to rank with confidence.", "The Mn ions lie on a symmetry axis and, by a rough count from the net moment, may have their d level partly filled. Uniform strains that split it led to no clearly lower state, but no run started from a Jahn–Teller distortion that alternates from ion to ion. So r²SCAN+U could have missed a gap that needs such a distortion, or an order of the orbitals or charges.", "The crystal comes out as a metal with its U, which suits insulators: a U favours moments, and an order of charges or orbitals that would open a gap can be missed."]}, "run_times": {"this_property": ["Our DFT code, r²SCAN+U single point with Bader charges (8 atoms, 900 k-points, spin-polarised): 26 s on 16 vCPUs (AMD EPYC)."]}}